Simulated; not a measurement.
{"formula": "CaCuAu11", "space_group": "C2/m", "property": "Bader charges", "method": {"name": "r²SCAN, with Bader's analysis of the density", "program": "our DFT code", "known_error": "In our tests on over 100 crystals, our DFT code's and VASP's mean charges of an element differed by 0.01 e in the median, and by about 0.3 e at most, in perchlorates, where our DFT code's match a calculation with all the electrons."}, "notes": ["Sites are numbered by element in the order of the structure's list, and are given only where an element's atoms differ by 0.05 e or more.", "A Bader charge is not an oxidation state: in a salt it's usually smaller, and in an alloy it also counts how the atoms share the space.", "Our own script averages the atoms' charges, and gives any maximum of the density on a bond between two like atoms of a non-metal or metalloid to those atoms.", "Electrons between the atoms, as in an electride, count as an atom's unless the density has a maximum there.", "The values leave out spin–orbit coupling."], "values": {"mean_charges_e": {"Ca": 1.54, "Cu": 0.38, "Au": -0.17}, "charges_of_unlike_sites_e": {"Au1": -0.18, "Au2": -0.11, "Au3": -0.21, "Au4": -0.17}, "mean_basin_volumes_Å3": {"Ca": 14.0, "Cu": 11.4, "Au": 19.7}}, "structure": {"cell": {"a": 5.571, "b": 13.354, "c": 7.006, "beta": 112.01}, "sites": [["Ca", "2a", 0, 0, 0], ["Cu", "2d", 0, 0.5, 0.5], ["Au", "2c", 0, 0, 0.5], ["Au", "4e", 0.25, 0.25, 0], ["Au", "8j", 0.0965, 0.3947, 0.2196], ["Au", "8j", 0.1839, 0.1678, 0.352]], "relaxed_in": "r²SCAN", "starting_structure": "a calculated one from the Alexandria database"}, "ground_state": {"method": "r²SCAN", "program": "our DFT code", "energy_above_hull_meV_per_atom": 21, "magnetic_order": "none"}, "run_times": {"this_property": ["Our DFT code, r²SCAN single point with Bader charges (13 atoms, 420 k-points): 44 s on 16 vCPUs (Intel Xeon)."]}}